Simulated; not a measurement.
{"reaction": "SbEt3 + H2O → SbEt2(OH) + C2H6", "what": "Exchange of Et in triethylantimony with H2O, in the gas", "ligands": {"Et": "ethyl", "OH": "hydroxo"}, "about": "Each species is calculated as one uncharged molecule in vacuum, in its lowest form found, whatever its form in a real solid, liquid or vapour. Molecules are chosen to fill series, and some have never been made.", "series": ["Exchange of Et in MEt3 with H2O, in the gas", "Exchange of X in SbX3 with H2O, in the gas", "Exchange of Et in SbEt3 with a co-reactant, in the gas"], "method": {"program": "The DFT code, in Gaussian basis sets, with all electrons and scalar relativity (X2C).", "structures": "Shapes, conformers and spins were searched with the learned potential OrbMol-v2. The lowest few of each spin were then relaxed in PBE0-D3(BJ), which also gave the harmonic vibrations. That used x2c-TZVPPall on C and H, and the energies' basis on other atoms.", "energies": "Single points on those structures, each with a search for lower electronic states, in x2c-TZVPPall (quadruple zeta from K on) with added diffuse functions, and with no counterpoise correction. Open shells are unrestricted, and so is a singlet where that lowers it. Each species has the spin that is lowest in ωB97M-V, which is the main method. ωB97M(2) is a double hybrid.", "CCSD(T)": "On restricted Hartree–Fock orbitals, in x2c-TZVPPall, plus MP2's change on going to x2c-QZVPPall with added diffuse functions. Hf to Hg instead have cc-pwCVTZ-PP and cc-pwCVQZ-PP, with core potentials. The valence is correlated, with any shells just under it, and the rest is frozen. It isn't extrapolated to a complete basis.", "thermal_terms": "An ideal gas at 1 bar, of rigid rotors with PBE0-D3(BJ)'s unscaled harmonic vibrations. The entropy of modes under about 100 cm⁻¹ is damped by Grimme's formula. Only one conformer counts, so entropies and free energies of floppy molecules are rough. All the methods share these terms, and the spin–orbit shift.", "charges_and_bond_orders": "Intrinsic charges and spin populations come from the DFT code's own form of intrinsic atomic orbitals, and bond orders are Wiberg–Mayer indices in similar orbitals.", "spin_orbit_coupling": "Its shift is that of self-consistent two-component PBE0, in a triple-zeta basis with spin–orbit core potentials on heavy atoms. A light degenerate radical has its first-order lowering instead, and a free F, Cl or Br atom has its hydride's shift plus that lowering (an atom's from the DFT code's built-in PBE atom)."}, "check_against_measurements": "This reaction counts as unchecked, as the check had too few cases like it. On 30 measured exchange enthalpies (nearly all the mean, per ligand, of replacing all of a centre's halides, methyls or hydrides with HF or water), ωB97M-V is off by a mean of 5 kJ/mol (11%), and passes the marks that were set beforehand.", "check_of_the_search": "Of 139 random reactions that were searched again, with 2.5 times the effort and other random starts, 0 of 263 species and 2 of 32 saddles came out over 4 kJ/mol lower. The largest fall in a barrier was 41 kJ/mol (13%). The reaction enthalpies moved by a mean of 0.1 kJ/mol (0.04%). That leaves out 1 whose repeat hadn't ended.", "products_less_reactants": {"enthalpy_at_298_K_kJ_per_mol": {"ωB97M-V": -42.9, "PBE0-D3(BJ)": -37.6, "r²SCAN-D4": -50.0, "ωB97M(2)": -43.4, "CCSD(T)": -36.5}, "agreement": "The 5 values agree on its sign. They span 14 kJ/mol, or 32% of ωB97M-V's.", "its_parts_kJ_per_mol": {"ωB97M-V electronic energy": -43.4, "spin–orbit shift": 0.1, "PBE0-D3(BJ) zero-point energy": 2.4, "heating to 298 K": -2.1}, "PBE0-D3(BJ)_entropy_at_298_K_J_per_mol_K": 13, "ωB97M-V_Gibbs_energy_at_1_bar_kJ_per_mol": {"298 K": -47, "500 K": -50, "700 K": -52}, "D3(BJ)_dispersion's_part_of_PBE0's_value_kJ_per_mol": 10.9}, "barrier": {"path": "One step, in the reactant's spin, in which one molecule of the co-reactant binds to the centre, and passes a hydrogen to the leaving ligand's donor atom. No other mechanism was searched, and one may be faster. Any complex of the two reactants isn't calculated here. Where a Lewis acid meets a base such as NH3 or H2O, the barrier from their complex can be higher by 100 kJ/mol or more.", "search": "It's the lowest found in 32 tries with the learned potential OrbMol-v2, refined in PBE0-D3(BJ). Only the potential's own saddle, which lies close by, was followed downhill to both sides.", "check_against_measurements": "This kind of step is unchecked, as the check had no such case. A check on 9 measured activation energies (of β-hydride elimination from alkyls of B, Al and Ga, and of the decay of SiH4, Si2H6 and GeH4) missed its marks, as only 5 gave a saddle in PBE0. With ωB97M-V added for such saddles, 9 of the same cases give one, and ωB97M-V is off by a mean of 10 kJ/mol (6.3%), and most on Si2H6, whose saddle lies under its products. Its changes between like molecules are 83% off, and too few are clear for a verdict.", "from_the_separate_reactants_to_the_saddle_without_tunnelling": {"enthalpy_at_298_K_kJ_per_mol": {"ωB97M-V": 184.2, "PBE0-D3(BJ)": 173.7, "r²SCAN-D4": 160.8, "ωB97M(2)": 189.3, "CCSD(T)": 193.9}, "agreement": "The 5 values agree on its sign. They span 33 kJ/mol, or 18% of ωB97M-V's.", "its_parts_kJ_per_mol": {"ωB97M-V electronic energy": 195.5, "spin–orbit shift": -0.2, "PBE0-D3(BJ) zero-point energy": -6.6, "heating to 298 K": -4.4}, "PBE0-D3(BJ)_entropy_at_298_K_J_per_mol_K": -145, "ωB97M-V_Gibbs_energy_at_1_bar_kJ_per_mol": {"298 K": 227, "500 K": 257, "700 K": 286}, "D3(BJ)_dispersion's_part_of_PBE0's_value_kJ_per_mol": -6.0}, "saddle_in_PBE0-D3(BJ)": {"imaginary_wavenumber_cm⁻¹": 1453, "breaking": [{"bond": "O–H", "length_Å": 1.267, "order": 0.35}, {"bond": "Sb–C", "length_Å": 2.604, "order": 0.33}], "forming": [{"bond": "C–H", "length_Å": 1.353, "order": 0.44}, {"bond": "Sb–O", "length_Å": 2.306, "order": 0.36}], "moving_hydrogen's_intrinsic_charge_e": 0.28, "centre's_intrinsic_charge_e": 0.92, "atoms_Å": "Sb 0.000 0.000 0.000; C 0.219 -1.497 2.875; C -0.113 -0.041 2.601; H 1.299 -1.661 2.886; H -0.195 -2.167 2.117; H -0.171 -1.831 3.841; H 0.265 0.581 3.426; H -1.185 0.150 2.579; C -2.636 -1.149 -0.972; C -2.091 -0.584 0.329; H -2.079 -2.034 -1.292; H -3.684 -1.446 -0.875; H -2.588 -0.424 -1.790; H -2.653 0.294 0.654; H -2.131 -1.328 1.124; C 0.388 2.599 -1.661; C -0.668 1.856 -0.868; H 0.746 2.011 -2.509; H -0.003 3.540 -2.059; H 1.245 2.834 -1.029; H -1.026 2.454 -0.027; H -1.540 1.608 -1.479; O 1.444 1.425 1.096; H 0.752 0.705 1.877; H 2.356 1.131 1.025"}}, "rates": {"method": "Transition-state theory for this one path, with no tunnelling or recrossing, for a free precursor molecule in 100 Pa of the co-reactant. It's capped where the step or its reverse would outrun the collisions of hard spheres 5 Å across. Where the two bind by over about 90 kJ/mol, most of the precursor can be held as their complex, and reacts more slowly than this. It's the forward rate alone, in the high-pressure limit, so a small molecule at a reactor's pressure can be far slower, and a surface far faster. The rates aren't checked against measurements, and an error of 10 kJ/mol changes one 8-fold at 300 °C. The methods share their entropies, whose error can be tenfold too, and isn't in the spread.", "200 °C": {"log10_of_the_rate_per_s": {"ωB97M-V": -17.9, "PBE0-D3(BJ)": -16.8, "r²SCAN-D4": -15.3, "ωB97M(2)": -18.5, "CCSD(T)": -19.0}, "spread_across_methods_in_powers_of_ten": 3.6, "in_ωB97M-V": {"set_by": "the saddle", "ΔH_kJ_per_mol": 185, "log10_of_the_prefactor_of_exp(−ΔH/RT)_per_s": 2.5}}, "300 °C": {"log10_of_the_rate_per_s": {"ωB97M-V": -14.3, "PBE0-D3(BJ)": -13.3, "r²SCAN-D4": -12.2, "ωB97M(2)": -14.8, "CCSD(T)": -15.2}, "spread_across_methods_in_powers_of_ten": 3.0, "in_ωB97M-V": {"set_by": "the saddle", "ΔH_kJ_per_mol": 186, "log10_of_the_prefactor_of_exp(−ΔH/RT)_per_s": 2.6}}, "400 °C": {"log10_of_the_rate_per_s": {"ωB97M-V": -11.7, "PBE0-D3(BJ)": -10.9, "r²SCAN-D4": -9.9, "ωB97M(2)": -12.1, "CCSD(T)": -12.5}, "spread_across_methods_in_powers_of_ten": 2.6, "in_ωB97M-V": {"set_by": "the saddle", "ΔH_kJ_per_mol": 187, "log10_of_the_prefactor_of_exp(−ΔH/RT)_per_s": 2.8}}}, "species": [{"species": "SbEt3", "name": "triethylantimony", "formula": "C6H15Sb", "spin": "singlet", "starts_relaxed": {"by the learned potential": 32, "by DFT, until clearly higher": 3}, "in_PBE0-D3(BJ)": {"bonds_to_the_centre": [{"ligand": "Et", "count": 3, "distances_Å": {"Sb–C": 2.174}, "bond_order": 0.93, "relaxed_force_constant_N_per_m": 194, "ligand's_intrinsic_charge_e": -0.22}], "angles_degrees": {"C–Sb–C": [95, 96]}, "centre's_charge_e": {"intrinsic": 0.68, "Bader": 1.02}, "dipole_moment_D": 0.92, "highest_filled_level_eV": -6.19, "orbital_gap_eV": 6.01, "zero_point_energy_kJ_per_mol": 513.4, "entropy_at_298_K_J_per_mol_K": 438, "strongest_harmonic_infrared_bands_[cm⁻¹,km/mol]": [[702, 26], [3035, 128], [3060, 37], [3099, 88], [3122, 88]], "atoms_Å": "Sb 0.000 0.000 0.000; C -0.941 1.373 2.676; C 0.142 0.469 2.118; H -1.935 0.936 2.557; H -0.952 2.346 2.181; H -0.795 1.555 3.744; H 0.158 -0.493 2.634; H 1.133 0.907 2.258; C -2.392 -1.748 0.888; C -2.103 -0.525 0.034; H -2.120 -1.581 1.933; H -3.453 -2.011 0.868; H -1.833 -2.621 0.543; H -2.399 -0.694 -1.004; H -2.655 0.348 0.389; C 0.866 2.944 -0.377; C -0.323 2.042 -0.656; H 1.773 2.577 -0.862; H 0.692 3.962 -0.737; H 1.075 3.011 0.694; H -1.226 2.408 -0.162; H -0.538 1.997 -1.726"}}, {"species": "H2O", "name": "water", "formula": "H2O", "smiles": "O", "spin": "singlet"}, {"species": "SbEt2(OH)", "name": "diethyl(hydroxo)antimony", "formula": "C4H11OSb", "spin": "singlet", "starts_relaxed": {"by the learned potential": 32, "by DFT, until clearly higher": 3}, "in_PBE0-D3(BJ)": {"bonds_to_the_centre": [{"ligand": "Et", "count": 2, "distances_Å": {"Sb–C": 2.154}, "bond_order": 0.92, "relaxed_force_constant_N_per_m": 202, "ligand's_intrinsic_charge_e": -0.23}, {"ligand": "OH", "count": 1, "distances_Å": {"Sb–O": 1.985}, "bond_order": 0.76, "relaxed_force_constant_N_per_m": 296, "ligand's_intrinsic_charge_e": -0.49}], "angles_degrees": {"C–Sb–C": [94], "C–Sb–O": [93]}, "centre's_charge_e": {"intrinsic": 0.95, "Bader": 1.3}, "dipole_moment_D": 1.13, "highest_filled_level_eV": -6.56, "orbital_gap_eV": 5.84, "zero_point_energy_kJ_per_mol": 376.4, "entropy_at_298_K_J_per_mol_K": 412, "strongest_harmonic_infrared_bands_[cm⁻¹,km/mol]": [[592, 74], [894, 83], [3037, 89], [3123, 54], [3920, 81]], "atoms_Å": "Sb 0.000 0.000 0.000; C 1.043 -1.034 -2.705; C 0.005 -1.381 -1.653; H 0.852 -0.056 -3.155; H 1.054 -1.768 -3.515; H 2.045 -1.009 -2.273; H -1.005 -1.397 -2.072; H 0.197 -2.362 -1.213; C -1.221 -0.805 2.711; C -1.215 -1.254 1.260; H -0.208 -0.784 3.118; H -1.811 -1.480 3.336; H -1.644 0.196 2.822; H -2.223 -1.268 0.838; H -0.799 -2.260 1.157; O 1.697 -0.713 0.744; H 2.299 -0.003 0.965"}}, {"species": "C2H6", "name": "ethane", "formula": "C2H6", "smiles": "CC", "spin": "singlet"}], "run_times": ["search over shapes, conformers and spins, with the learned potential OrbMol-v2, 4 runs (3 to 22 atoms): 12 to 162 s each on 4 vCPUs (AMD EPYC, Intel Xeon).", "PBE0-D3(BJ) relaxations and vibrations, in the DFT code, 2 runs (17 to 22 atoms): 131 to 186 s each on 8 vCPUs (AMD EPYC).", "single points in four functionals, with PBE0's charges and bond orders, in the DFT code, 3 runs (17 to 25 atoms): 71 to 148 s each on 8 vCPUs (AMD EPYC).", "PBE0-D3(BJ) relaxations and vibrations, in the DFT code, 2 runs (3 to 8 atoms): 7 to 12 s each on 4 vCPUs (AMD EPYC).", "single points in four functionals, with PBE0's charges and bond orders, in the DFT code, 2 runs (3 to 8 atoms): 13 to 19 s each on 4 vCPUs (AMD EPYC).", "PBE0 single points without and with spin–orbit coupling, in the DFT code, 2 runs (22 to 25 atoms): 10 s each on 8 vCPUs (AMD EPYC).", "CCSD(T) in a triple-zeta basis, and MP2 in a quadruple-zeta one, in the DFT code (22 atoms): 210 s on 32 vCPUs (AMD EPYC).", "PBE0 single points without and with spin–orbit coupling, in the DFT code, 3 runs (3 to 17 atoms): 3 to 9 s each on 4 vCPUs (AMD EPYC).", "CCSD(T) in a triple-zeta basis, and MP2 in a quadruple-zeta one, in the DFT code, 2 runs (3 to 8 atoms): 3 to 8 s each on 4 vCPUs (AMD EPYC).", "CCSD(T) in a triple-zeta basis, and MP2 in a quadruple-zeta one, in the DFT code (17 atoms): 112 s on 16 vCPUs (AMD EPYC).", "search for the saddle point, with the learned potential OrbMol-v2 (25 atoms): 843 s on 4 vCPUs (AMD EPYC).", "PBE0-D3(BJ) saddle search and vibrations, in the DFT code (25 atoms): 130 s on 8 vCPUs (AMD EPYC).", "CCSD(T) in a triple-zeta basis, and MP2 in a quadruple-zeta one, in the DFT code (25 atoms): 22 s on one H100."]}